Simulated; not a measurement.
{"formula": "Pd8Ga2B", "space_group": "C2/m", "property": "relaxed structure and formation energy", "method": {"name": "r²SCAN", "program": "dft", "known_error": "On alloys and other crystals with few anions or none in our tests, it missed measured formation enthalpies by 0.05 eV per atom and volumes by 1.5% on average. Its competing phases and elements may have used any of our builds. Put on one zero, their energies agreed within 0.13 meV per atom in nine of ten, but about one magnetic run in fifty ended in another state."}, "notes": ["A learned potential took the relaxation's first steps, and DFT finished it. No distortion of lower symmetry was looked for, except any that an order of spins or orbitals brings, so the crystal may be unstable against one.", "The hull is built from a list of measured and predicted phases of these elements, in the same method. Most of those were relaxed by a learned potential and then loosely by DFT, which in a few left the potential's cell as it was.", "In our tests the cohesive energies of 22 transition metals missed by 0.4 eV per atom on average, and a compound carries its elements' errors in proportion.", "The states at the Fermi level are averaged over about 0.1 eV.", "A label such as Pd1 counts that element's sites, in the structure's order.", "Our list of phases has no other structure of this formula, so none was compared."], "values": {"formation_energy_eV_per_atom": -0.375, "energy_above_hull_meV_per_atom": 88, "cohesive_energy_eV_per_atom": 4.44, "band_gap_eV": 0.0, "states_at_fermi_level_per_eV_per_atom": 0.35, "unenhanced_sommerfeld_coefficient_mJ_per_K2_per_mol_of_atoms": 0.83, "density_g_per_cm3": 10.66, "volume_Å3_per_atom": 14.19, "magnetic_order": "none", "dimensions_of_bonding": 3, "is_polar": false, "nearest_neighbours_Å": {"Pd–B": 2.09, "Pd–Ga": 2.46}, "neighbours": {"Pd1": "1 B at 2.09 Å, 7 Pd at 2.64 to 2.87 Å and 2 Ga at 2.73 Å", "Pd2": "1 B at 2.16 Å, 3 Ga (1 at 2.58 and 2 at 2.66 Å) and 7 Pd at 2.75 to 2.85 Å", "Pd3": "4 Ga (1 at 2.48, 2 at 2.71 and 1 at 3.01 Å) and 10 Pd at 2.73 to 3.12 Å", "Pd4": "2 Ga at 2.46 and 3.02 Å, 2 B at 2.55 Å and 8 Pd at 2.64 to 3.08 Å", "Ga": "11 Pd at 2.46 to 3.02 Å", "B": "8 Pd (2 at 2.09, 2 at 2.16 and 4 at 2.55 Å) [distorted BPd₈ cube]"}, "shortest_distances_of_other_pairs_Å": {"Ga–Ga": 3.78}, "lowest_mixture_of_other_formulas": [{"formula": "Pd2Ga", "space_group": "Pnma", "share_of_atoms": 0.545, "formation_energy_eV_per_atom": -0.645, "structure_is_from": "the Materials Project"}, {"formula": "Pd4B", "space_group": "C2/c", "share_of_atoms": 0.455, "formation_energy_eV_per_atom": -0.246, "structure_is_from": "Alexandria"}], "energy_above_that_mixture_meV_per_atom": 88}, "structure": {"cell": {"a": 14.236, "b": 4.331, "c": 5.44, "beta": 111.51}, "sites": [["Pd", "4i", 0.0958, 0, 0.3982], ["Pd", "4i", 0.1418, 0, 0.9413], ["Pd", "4i", 0.2947, 0, 0.7188], ["Pd", "4i", 0.4841, 0, 0.2281], ["Ga", "4i", 0.3219, 0, 0.2935], ["B", "2a", 0, 0, 0]], "relaxed_in": "r²SCAN", "before_relaxation": {"source": "a calculated one from the Alexandria database", "space_group": "C2/m", "cell": {"a": 14.203, "b": 4.409, "c": 5.521, "beta": 111.7}, "sites": [["Pd", "4i", 0.0969, 0, 0.3968], ["Pd", "4i", 0.1409, 0, 0.9365], ["Pd", "4i", 0.2982, 0, 0.7286], ["Pd", "4i", 0.4846, 0, 0.2286], ["Ga", "4i", 0.3209, 0, 0.2986], ["B", "2a", 0, 0, 0]]}}, "notes_on_the_results": {"notes": ["The formation energy is relative to fcc Pd (ferromagnetic in r²SCAN, unlike the real metal; the moments lower that metal by about 10 meV per Pd atom), α-Ga and α-rhombohedral B.", "No lower state came from starting with parallel spins."]}, "run_times": {"relaxation_and_ground_state": ["The learned potential PET-MAD, first guess at the structure, which DFT may not use (11 atoms): 10 s on 4 vCPUs (AMD EPYC).", "r²SCAN single point, 2 runs (11 atoms): 19 s (200 k-points, light settings) and 26 s (72 k-points, spin-polarised) on 4 vCPUs (Intel Xeon).", "r²SCAN single point, 3 runs (11 atoms): from 5 s (200 k-points, spin-polarised, light settings) to 8 s (576 k-points) on 16 vCPUs (AMD EPYC), summing to 19 s.", "r²SCAN relaxation (11 atoms, 243 k-points, 7 steps): 25 s on 16 vCPUs (Intel Xeon).", "r²SCAN single point with band energies (11 atoms, 315 k-points, bands at 372 k-points): 22 s on 16 vCPUs (Intel Xeon).", "Together these used 21 vCPU-minutes."]}}